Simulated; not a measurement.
{"formula": "Ba2Ti6O11N2", "space_group": "Cm", "property": "Seebeck coefficient against doping and temperature", "of": {"carriers": "electrons"}, "method": {"name": "Boltzmann equation at a constant relaxation time, on r²SCAN's bands with spin–orbit coupling", "program": "The DFT code and BoltzTraP2 26.3.1", "known_error": "In our only tests with gaps over 1 eV in r²SCAN, on three oxides and TiCoSb, whose gaps reach 2.2 eV, it fell short of all 14 measured coefficients, typically by a third. Our checks add no k-points between the lines that a note describes, so a value can occasionally be off by several times what they show, above all where many bands cross near an edge, as in a supercell."}, "notes": ["Each mass is that of one parabolic band with as many electrons and the same conductivity or Seebeck coefficient.", "While one sign of carrier conducts, the coefficient depends on how the relaxation time changes with energy, and not on its length. The second set of values has scattering in proportion to the density of states, which in doped crystals missed measurements by more, nearly always falling short, and sometimes had the wrong sign.", "Doping only moves the Fermi level in the static crystal's bands, which is crude at 10²¹ per cm³. Phonon drag and polarons are left out, and whether the crystal can be so doped or so heated isn't calculated.", "The remaining notes are on the crystal's structure and ground state.", "The gap in r²SCAN is typically 20 to 30% too narrow, by our tests."], "caution": "Some of these results are doubtful; see the notes after them.", "structure": {"cell": {"a": 15.221, "b": 3.918, "c": 9.153, "beta": 98.54}, "sites": [["Ba", "2a", 0, 0, 0], ["Ba", "2a", 0.1007, 0, 0.5428], ["Ti", "2a", 0.3035, 0, 0.9874], ["Ti", "2a", 0.3852, 0, 0.3248], ["Ti", "2a", 0.4328, 0, 0.6761], ["Ti", "2a", 0.6764, 0, 0.8675], ["Ti", "2a", 0.7252, 0, 0.1939], ["Ti", "2a", 0.7892, 0, 0.532], ["O", "2a", 0.2544, 0, 0.1976], ["O", "2a", 0.3127, 0, 0.5251], ["O", "2a", 0.3874, 0, 0.8526], ["O", "2a", 0.427, 0, 0.1545], ["O", "2a", 0.4799, 0, 0.4708], ["O", "2a", 0.5491, 0, 0.7625], ["O", "2a", 0.6231, 0, 0.0645], ["O", "2a", 0.687, 0, 0.3836], ["O", "2a", 0.7191, 0, 0.6717], ["O", "2a", 0.8534, 0, 0.3375], ["O", "2a", 0.9146, 0, 0.6504], ["N", "2a", 0.19, 0, 0.8693], ["N", "2a", 0.79, 0, 0.0114]], "relaxed_in": "r²SCAN", "starting_structure": "a calculated one from the Materials Project"}, "values": {"net_doping_per_cm3": [1e+18, 1e+19, 1e+20, 1e+21], "seebeck_coefficient_microvolt_per_K": {"300 K": [-657, -459, -266, -95], "600 K": [-734, -536, -338, -148], "900 K": [-782, -584, -386, -194]}, "seebeck_coefficient_with_scattering_by_density_of_states_microvolt_per_K": {"300 K": [-611, -414, -226, -117], "600 K": [-720, -522, -326, -140], "900 K": [-755, -556, -358, -160]}, "seebeck_coefficient_by_axis_microvolt_per_K": {"best conducting": {"300 K": [-672, -474, -280, -106], "600 K": [-745, -546, -349, -153], "900 K": [-786, -588, -390, -195]}, "second": {"300 K": [-633, -435, -240, -63], "600 K": [-702, -504, -306, -117], "900 K": [-760, -562, -365, -183]}, "third": {"300 K": [-596, -398, -199, 18], "600 K": [-677, -479, -283, -136], "900 K": [-783, -585, -390, -230]}}, "conductivity_over_relaxation_time_1e18_per_ohm_m_s": {"300 K": [0.0071, 0.071, 0.68, 5.5], "600 K": [0.0057, 0.057, 0.56, 5.1], "900 K": [0.0049, 0.049, 0.48, 4.5]}, "conductivity_over_relaxation_time_by_axis_1e18_per_ohm_m_s": {"best conducting": {"300 K": [0.015, 0.15, 1.5, 13], "600 K": [0.013, 0.13, 1.3, 13], "900 K": [0.012, 0.12, 1.2, 11]}, "second": {"300 K": [0.0046, 0.046, 0.43, 2.7], "600 K": [0.0029, 0.029, 0.28, 2.2], "900 K": [0.0022, 0.022, 0.21, 1.8]}, "third": {"300 K": [0.0018, 0.018, 0.16, 0.53], "600 K": [0.00084, 0.0083, 0.078, 0.46], "900 K": [0.00063, 0.0062, 0.061, 0.52]}}, "fermi_level_above_the_conduction_band_bottom_eV": {"300 K": [-0.14, -0.08, -0.01, 0.08], "600 K": [-0.33, -0.21, -0.09, 0.06], "900 K": [-0.54, -0.36, -0.18, 0.02]}, "conductivity_mass_in_electron_masses": {"300 K": [4.0, 4.0, 4.1, 5.1], "600 K": [4.9, 5.0, 5.0, 5.5], "900 K": [5.8, 5.8, 5.8, 6.3]}, "seebeck_mass_in_electron_masses": {"300 K": [3.5, 3.6, 3.6, 3.4], "600 K": [3.2, 3.2, 3.2, 3.0], "900 K": [3.1, 3.1, 3.1, 3.1]}, "highest_power_factor_over_relaxation_time_1e10_W_per_m_K2_s": {"300 K": 6.3, "600 K": 11, "900 K": 17}, "doping_at_that_power_factor_per_cm3": {"300 K": 4e+20, "600 K": 7e+20, "900 K": 1e+21}, "seebeck_coefficient_at_that_power_factor_microvolt_per_K": {"300 K": -162, "600 K": -175, "900 K": -194}, "gap_of_these_bands_eV": 2.18}, "ground_state": {"method": "r²SCAN", "program": "dft", "energy_above_hull_meV_per_atom": 17, "magnetic_order": "none"}, "notes_on_the_results": {"notes": ["The bands have a gap of 2.18 eV, against a gap of 2.19 eV without spin–orbit coupling.", "Within 0.3 eV of their bottom, the conduction bands have minima at Γ (one valley) and at the zone-boundary point k = (1, 0, 0) (one valley, 0.23 eV higher). Here k is in the reciprocal axes of the conventional cell. Valleys with a barrier of under 15 meV between them count as one. Where two bands cross, the interpolation can make the crossing look like a valley.", "The sums count the calculated bands' states within 1.2 eV of the band edges, with BoltzTraP2's limit on the Fermi function's argument (fd._FD_XMAX) set to 60. For the second set, our script finds the mean squared velocity at each energy in bins of 0.005 meV, on up to eight randomly shifted k-meshes.", "BoltzTraP2 interpolated the bands from 674 k-points that symmetry leaves distinct, and misses further points near the edges by about 1 meV. The crystal's lattice planes lie up to 9.1 Å apart, so each k-point near a band edge was put on a line of 12 across the zone, at right angles to those planes. As a check, the sums were repeated with lines of half as many, and with a Fourier series that is smoother from one line to the next, each time with other random shifts. That changes the given tables of Seebeck coefficients and conductivities by 1% or less, with a coefficient's size taken as at least 86 μV/K and at most 500.", "The values without an axis are for grains of all orientations side by side. In so low a symmetry the axes are the conductivity's principal ones, which are found anew at each doping and temperature. It can conduct under 5% as well along the third as it does at best, so the coefficient there is of little use.", "The highest power factor is sought among the dopings of 10¹⁷ to 10²¹ per cm³ that give the coefficient the carriers' own sign, and leave the Fermi level within 0.5 eV of the gap. At 900 K it is still rising at one of those limits."]}, "run_times": {"this_property": ["r²SCAN+SOC single point with band energies, 3 runs (21 atoms, 36 k-points): from 44 s (bands at 43 k-points) to 1.7 min (bands at 120 k-points) on 16 vCPUs (AMD EPYC), summing to 3.9 min.", "r²SCAN+SOC single point with band energies, 2 runs (21 atoms, 36 k-points, bands at 212 k-points): 5.0 to 6.4 min each on 16 vCPUs (Intel Xeon).", "BoltzTraP2, band interpolation and Boltzmann transport, 3 runs (21 atoms, 28 bands): from 57 s (674 irreducible k-points) to 77 s (464 irreducible k-points) on 4 vCPUs (AMD EPYC), summing to 3.4 min.", "BoltzTraP2, band interpolation and search for valleys (21 atoms, 28 bands, 256 irreducible k-points): 3 s on 4 vCPUs (Intel Xeon).", "Together these used 4.3 vCPU-hours."]}}